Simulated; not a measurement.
{"material": "WN on InAs(110)", "family": "metallic compounds on III–V and II–VI semiconductors", "design": {"semiconductor": "InAs", "face": "(110)", "contact": "WN"}, "name": "WN on InAs(110)", "semiconductor": "InAs", "semiconductor_face": "(110)", "contact": "WN", "contact_structure": "WC type", "contact_space_group": "P-6m2", "spin": "none, so any magnetic order is left out", "terminating_element": null, "segregated_element": null, "method": "Periodic cells of alternating semiconductor and contact, each with two interfaces and its own orientation of the contact, which takes the strain. The learned potential PET-MAD chose each cell's endings and arrangement. Our DFT code then relaxed all but the semiconductor's middle in r²SCAN (PAW, 480 eV). A barrier joins r²SCAN's Fermi level to the bulk's HSE06 band edges through the electrostatic potential in that middle, with spin–orbit coupling in the valence edge. It and the interface energy are means of the cell's two interfaces. The interface energy is against the bulk semiconductor and the strained contact, whose strain energy is the learned potential's, at the chemical potentials given, which are in the middle of any range that is left free, and against the pure element for any added atoms. That with no reservoir has each cell at the potentials that favour it least, of those that the two crystals allow. A relaxation has settled once its forces are under 0.12 eV/Å and the next step promises under 0.03 eV, or once they are under 0.35 eV/Å and two steps have gained under 0.03 eV.", "check_against_measurements": {"summary": "This method failed its comparison with measurements on such contacts. Against 47 published barriers of cleanly laid contacts on III–V crystals, nearly all pure metals and two on an antimony-covered face, it was 0.30 eV off (root mean square), and 0.19 eV too low on average. The difference between two contacts on one crystal was 0.22 eV off, which is worse than the 0.17 eV of predicting none, though the difference between two semiconductors under one metal did beat that. These compounds, the ordered alloys and interface energies are unchecked. So these values are this method's, and aren't known to be a real contact's.", "properties": {}}, "notes": ["arsenic's chemical potential is against its layers as r²SCAN relaxed them, which lie much further apart than in grey arsenic", "every interface is clean and at 0 K; the search lets the outer 3 to 4 Å of each crystal mix, which for a reactive metal can take up most or all of the contact, as that may be only 11 Å thick", "the search is short and can miss the lowest arrangement, and the barriers have no image lowering or band bending", "the k-mesh is shifted to leave out the zone's centre, so states at a band's very edge aren't sampled; a negative barrier means that the Fermi level lies in the band, and its size is rough", "VASP supplied the band edges' small steps from the k-mesh to the true extrema, and the spin–orbit shift"], "caution": "Some of these results are doubtful; see the notes after them.", "electron_barrier_eV": -0.62, "hole_barrier_eV": 0.87, "hse06_band_gap_eV": 0.25, "interface_energy_J_per_m2": -0.81, "interface_energy_with_no_reservoir_J_per_m2": -0.46, "values_are": "means over the cells", "cells_without_a_result": 0, "barrier_standard_error_eV": 0.13, "barrier_standard_error_is": "from these cells' scatter", "chemical_potentials_against_the_elements_eV": {"In": -0.39, "As": -0.39, "W": -0.16, "N": -0.16}, "cells": [{"contact_face": "(0001)", "contact_strains_percent": [4.4, -2.1], "area_angstrom2": 79.1, "formula": "As37In41N55W44", "electron_barrier_eV": -0.87, "hole_barrier_eV": 1.12, "interface_energy_J_per_m2": -0.81, "k_mesh": [4, 4, 1], "largest_force_eV_per_angstrom": 0.088, "relaxation_settled": true, "thickest_mixed_layer_angstrom": 0.0, "contact_atoms": 99, "contact_atoms_over_3.6_angstrom_from_the_semiconductors": 65, "structure_from_the_learned_potential": {"lattice_angstrom": [[4.319, 6.108, 0.0], [-8.638, 6.108, 0.0], [1.142, -2.2, 40.764]], "species": ["N", "N", "N", "N", "N", "N", "N", "N", "N", "N", "N", "W", "W", "W", "W", "W", "W", "W", "W", "W", "W", "W", "N", "N", "N", "N", "N", "N", "N", "N", "N", "N", "N", "In", "In", "In", "As", "As", "In", "In", "In", "As", "As", "As", "In", "As", "In", "As", "As", "In", "In", "In", "As", "In", "As", "In", "As", "In", "As", "In", "As", "In", "As", "In", "As", "In", "As", "In", "As", "In", "As", "In", "As", "In", "As", "In", "As", "In", "As", "In", "As", "In", "As", "In", "As", "In", "As", "In", "In", "In", "As", "As", "As", "In", "In", "As", "In", "As", "As", "In", "As", "As", "As", "In", "In", "In", "As", "As", "In", "In", "In", "N", "N", "N", "N", "N", "N", "N", "N", "N", "N", "N", "W", "W", "W", "W", "W", "W", "W", "W", "W", "W", "W", "N", "N", "N", "N", "N", "N", "N", "N", "N", "N", "N", "W", "W", "W", "W", "W", "W", "W", "W", "W", "W", "W", "N", "N", "N", "N", "N", "N", "N", "N", "N", "N", "N", "W", "W", "W", "W", "W", "W", "W", "W", "W", "W", "W"], "cartesian_positions_angstrom": [[-1.024, 2.507, -16.512], [0.925, 6.946, -16.509], [-4.576, 9.168, -16.481], [3.689, 5.865, -16.495], [-1.426, 5.294, -16.496], [-6.512, 4.73, -16.466], [-3.784, 3.63, -16.489], [-4.168, 6.404, -16.466], [1.341, 4.188, -16.474], [-1.825, 8.088, -16.425], [-6.915, 7.525, -16.419], [-2.739, 2.326, -15.104], [-3.916, 10.66, -15.082], [-0.375, 3.991, -15.062], [-0.777, 6.778, -15.045], [-5.879, 6.21, -15.002], [1.981, 5.666, -15.021], [-3.12, 5.094, -15.015], [-3.542, 7.897, -14.996], [0.01, 1.233, -14.999], [-6.262, 9.034, -14.953], [-1.172, 9.556, -14.94], [-1.076, 2.516, -13.845], [-4.192, 6.361, -13.818], [-1.409, 5.269, -13.834], [3.664, 5.833, -13.815], [-4.568, 9.214, -13.799], [-6.588, 4.733, -13.789], [-3.765, 3.587, -13.801], [1.26, 4.23, -13.786], [0.908, 6.932, -13.798], [-6.909, 7.531, -13.725], [-1.856, 8.03, -13.723], [-2.64, 2.387, -12.199], [0.027, 5.46, -12.156], [-3.879, 11.122, -12.117], [-1.803, 7.616, -11.825], [-6.765, 7.303, -11.816], [-4.225, 6.481, -11.663], [2.057, 2.914, -9.77], [-2.025, 9.229, -9.697], [0.039, 4.556, -9.682], [-4.371, 10.443, -9.68], [-4.279, 4.737, -9.672], [-2.194, 3.146, -9.565], [-2.123, 7.656, -7.587], [-4.316, 12.164, -7.58], [-6.511, 7.6, -7.569], [2.188, 7.61, -7.563], [0.011, 6.144, -7.507], [-4.307, 6.172, -7.476], [-2.16, 9.162, -5.399], [-4.319, 4.581, -5.399], [-6.478, 9.162, -5.399], [-4.319, 10.689, -5.399], [-2.16, 3.054, -5.399], [0.0, 4.581, -5.399], [-4.319, 6.108, -3.239], [-2.16, 7.635, -3.239], [-8.638, 6.108, -3.239], [-6.478, 7.635, -3.239], [0.0, 6.108, -3.239], [-2.16, 1.527, -3.239], [-2.16, 9.162, -1.08], [-4.319, 4.581, -1.08], [-6.478, 9.162, -1.08], [-4.319, 10.689, -1.08], [-2.16, 3.054, -1.08], [0.0, 4.581, -1.08], [-4.319, 6.108, 1.08], [-2.16, 7.635, 1.08], [-8.638, 6.108, 1.08], [-6.478, 7.635, 1.08], [0.0, 6.108, 1.08], [-2.16, 1.527, 1.08], [-2.16, 9.162, 3.239], [-4.319, 4.581, 3.239], [-6.478, 9.162, 3.239], [-4.319, 10.689, 3.239], [-2.16, 3.054, 3.239], [0.0, 4.581, 3.239], [-4.319, 6.108, 5.399], [-2.16, 7.635, 5.399], [-8.638, 6.108, 5.399], [-6.478, 7.635, 5.399], [0.0, 6.108, 5.399], [-2.16, 1.527, 5.399], [-2.156, 9.177, 7.519], [-6.474, 9.18, 7.53], [-2.185, 3.044, 7.544], [-4.312, 10.695, 7.555], [-4.32, 4.587, 7.58], [-0.021, 4.56, 7.581], [0.004, 0.079, 9.63], [-4.318, 6.173, 9.672], [-2.139, 7.632, 9.702], [-0.018, 6.06, 9.741], [-6.455, 7.677, 9.731], [2.108, 7.599, 9.723], [-2.213, 9.27, 11.709], [-4.302, 10.853, 11.823], [-0.078, 4.342, 11.838], [-4.301, 4.575, 11.837], [-6.37, 9.237, 11.85], [-2.291, 2.927, 11.913], [0.088, 0.377, 13.812], [1.872, 7.328, 13.969], [-6.13, 7.625, 13.975], [0.418, 5.064, 14.262], [-4.292, 5.471, 14.317], [-2.645, 8.505, 14.347], [-6.194, 8.05, 15.875], [1.711, 7.554, 15.882], [-3.428, 6.951, 15.952], [-3.075, 4.248, 15.942], [-3.784, 9.712, 15.949], [2.03, 4.755, 15.94], [-0.27, 3.125, 15.955], [-0.675, 5.856, 15.971], [-5.744, 5.288, 15.987], [0.106, 0.274, 15.968], [-1.093, 8.643, 15.998], [-5.511, 9.576, 17.092], [-1.96, 2.945, 17.114], [-0.01, 7.361, 17.157], [0.758, 1.808, 17.148], [-3.139, 11.221, 17.165], [-2.358, 5.686, 17.178], [2.74, 6.23, 17.155], [-5.116, 6.797, 17.202], [-4.712, 4.011, 17.219], [0.384, 4.572, 17.236], [-2.758, 8.454, 17.255], [1.701, 7.547, 18.575], [-6.166, 8.109, 18.575], [-3.0, 4.208, 18.629], [0.128, 0.316, 18.612], [-3.81, 9.76, 18.635], [2.102, 4.752, 18.616], [-5.766, 5.316, 18.65], [-0.65, 5.886, 18.65], [-0.278, 3.082, 18.636], [-3.42, 6.967, 18.66], [-1.045, 8.635, 18.664], [-5.48, 9.583, 20.008], [2.762, 6.268, 20.001], [0.039, 7.371, 20.051], [-2.735, 8.482, 20.055], [0.81, 1.815, 20.013], [-1.95, 2.921, 20.016], [-4.685, 4.037, 20.057], [-3.128, 11.258, 20.037], [0.415, 4.595, 20.041], [-2.332, 5.702, 20.051], [-5.102, 6.824, 20.054], [-6.157, 8.094, 21.449], [2.089, 4.765, 21.435], [-0.655, 5.875, 21.472], [-3.408, 6.984, 21.472], [0.125, 0.324, 21.437], [1.704, 7.54, 21.44], [-1.048, 8.651, 21.478], [-3.794, 9.763, 21.459], [-0.263, 3.098, 21.451], [-3.015, 4.209, 21.467], [-5.756, 5.317, 21.477], [-5.484, 9.588, 22.86], [2.75, 6.26, 22.847], [0.01, 7.363, 22.905], [-2.734, 8.482, 22.887], [0.804, 1.818, 22.863], [-1.96, 2.929, 22.87], [-4.708, 4.047, 22.91], [-3.107, 11.262, 22.88], [0.387, 4.605, 22.883], [-2.342, 5.704, 22.898], [-5.104, 6.807, 22.91]]}, "structure_relaxed_in_r2scan": {"lattice_angstrom": [[4.319, 6.108, 0.0], [-8.638, 6.108, 0.0], [1.186, -2.224, 40.753]], "species": ["N", "N", "N", "N", "N", "N", "N", "N", "N", "N", "N", "W", "W", "W", "W", "W", "W", "W", "W", "W", "W", "W", "N", "N", "N", "N", "N", "N", "N", "N", "N", "N", "N", "In", "In", "In", "As", "As", "In", "In", "In", "As", "As", "As", "In", "As", "In", "As", "As", "In", "In", "In", "As", "In", "As", "In", "As", "In", "As", "In", "As", "In", "As", "In", "As", "In", "As", "In", "As", "In", "As", "In", "As", "In", "As", "In", "As", "In", "As", "In", "As", "In", "As", "In", "As", "In", "As", "In", "In", "In", "As", "As", "As", "In", "In", "As", "In", "As", "As", "In", "As", "As", "As", "In", "In", "In", "As", "As", "In", "In", "In", "N", "N", "N", "N", "N", "N", "N", "N", "N", "N", "N", "W", "W", "W", "W", "W", "W", "W", "W", "W", "W", "W", "N", "N", "N", "N", "N", "N", "N", "N", "N", "N", "N", "W", "W", "W", "W", "W", "W", "W", "W", "W", "W", "W", "N", "N", "N", "N", "N", "N", "N", "N", "N", "N", "N", "W", "W", "W", "W", "W", "W", "W", "W", "W", "W", "W"], "cartesian_positions_angstrom": [[-1.02, 2.514, -16.492], [0.916, 6.96, -16.484], [-4.582, 9.178, -16.478], [3.682, 5.886, -16.443], [-1.439, 5.306, -16.455], [-6.508, 4.747, -16.446], [-3.794, 3.651, -16.42], [-4.162, 6.412, -16.38], [1.341, 4.19, -16.398], [-1.824, 8.11, -16.368], [-6.909, 7.544, -16.312], [-2.735, 2.343, -15.114], [-3.908, 10.677, -15.106], [-0.373, 4.004, -15.062], [-0.774, 6.795, -15.037], [-5.867, 6.224, -14.986], [1.99, 5.677, -15.026], [-3.108, 5.115, -14.988], [-3.524, 7.912, -14.986], [0.008, 1.243, -14.986], [-6.267, 9.046, -14.914], [-1.156, 9.569, -14.924], [-1.076, 2.532, -13.845], [-4.184, 6.389, -13.805], [-1.394, 5.28, -13.828], [3.677, 5.845, -13.819], [-4.553, 9.237, -13.785], [-6.588, 4.739, -13.795], [-3.747, 3.605, -13.784], [1.262, 4.249, -13.771], [0.927, 6.958, -13.808], [-6.914, 7.539, -13.692], [-1.838, 8.056, -13.702], [-2.624, 2.381, -12.222], [0.072, 5.466, -12.162], [-3.905, 10.951, -12.187], [-1.805, 7.619, -11.821], [-6.83, 7.229, -11.809], [-4.254, 6.552, -11.663], [2.03, 2.907, -9.804], [-2.046, 9.268, -9.711], [0.009, 4.564, -9.678], [-4.404, 10.478, -9.678], [-4.273, 4.75, -9.691], [-2.199, 3.117, -9.594], [-2.129, 7.673, -7.587], [-4.325, 12.177, -7.594], [-6.51, 7.612, -7.566], [2.168, 7.612, -7.539], [-0.003, 6.128, -7.534], [-4.309, 6.164, -7.508], [-2.16, 9.162, -5.399], [-4.319, 4.581, -5.399], [-6.478, 9.162, -5.399], [-4.319, 10.689, -5.399], [-2.16, 3.054, -5.399], [0.0, 4.581, -5.399], [-4.319, 6.108, -3.239], [-2.16, 7.635, -3.239], [-8.638, 6.108, -3.239], [-6.478, 7.635, -3.239], [0.0, 6.108, -3.239], [-2.16, 1.527, -3.239], [-2.16, 9.162, -1.08], [-4.319, 4.581, -1.08], [-6.478, 9.162, -1.08], [-4.319, 10.689, -1.08], [-2.16, 3.054, -1.08], [0.0, 4.581, -1.08], [-4.319, 6.108, 1.08], [-2.16, 7.635, 1.08], [-8.638, 6.108, 1.08], [-6.478, 7.635, 1.08], [0.0, 6.108, 1.08], [-2.16, 1.527, 1.08], [-2.16, 9.162, 3.239], [-4.319, 4.581, 3.239], [-6.478, 9.162, 3.239], [-4.319, 10.689, 3.239], [-2.16, 3.054, 3.239], [0.0, 4.581, 3.239], [-4.319, 6.108, 5.399], [-2.16, 7.635, 5.399], [-8.638, 6.108, 5.399], [-6.478, 7.635, 5.399], [0.0, 6.108, 5.399], [-2.16, 1.527, 5.399], [-2.159, 9.173, 7.542], [-6.473, 9.175, 7.559], [-2.181, 3.036, 7.576], [-4.312, 10.706, 7.552], [-4.32, 4.583, 7.554], [-0.018, 4.569, 7.575], [0.015, 0.067, 9.669], [-4.322, 6.138, 9.687], [-2.153, 7.628, 9.692], [-0.017, 6.071, 9.759], [-6.445, 7.686, 9.746], [2.122, 7.607, 9.743], [-2.202, 9.236, 11.753], [-4.275, 10.87, 11.854], [-0.083, 4.379, 11.847], [-4.315, 4.58, 11.835], [-6.364, 9.276, 11.873], [-2.294, 2.929, 11.967], [0.062, 0.458, 13.825], [1.81, 7.268, 13.984], [-6.123, 7.628, 13.977], [0.418, 4.902, 14.343], [-4.245, 5.477, 14.323], [-2.61, 8.498, 14.385], [-6.16, 8.073, 15.85], [1.73, 7.563, 15.872], [-3.382, 6.967, 15.965], [-3.054, 4.265, 15.952], [-3.74, 9.723, 15.947], [2.049, 4.761, 15.939], [-0.245, 3.145, 15.938], [-0.641, 5.865, 15.996], [-5.712, 5.294, 15.981], [0.135, 0.292, 15.966], [-1.067, 8.652, 16.009], [-5.477, 9.594, 17.067], [-1.933, 2.957, 17.099], [0.015, 7.37, 17.169], [0.786, 1.822, 17.131], [-3.105, 11.234, 17.152], [-2.33, 5.694, 17.196], [2.771, 6.241, 17.149], [-5.084, 6.807, 17.194], [-4.701, 4.022, 17.22], [0.413, 4.576, 17.263], [-2.73, 8.464, 17.276], [1.743, 7.566, 18.494], [-6.153, 8.136, 18.479], [-2.998, 4.214, 18.623], [0.154, 0.326, 18.567], [-3.802, 9.774, 18.607], [2.142, 4.749, 18.571], [-5.75, 5.322, 18.598], [-0.637, 5.893, 18.637], [-0.258, 3.078, 18.615], [-3.399, 6.967, 18.621], [-1.023, 8.637, 18.637], [-5.478, 9.517, 19.984], [2.734, 6.278, 20.006], [0.021, 7.343, 20.082], [-2.758, 8.501, 20.074], [0.906, 1.822, 20.007], [-2.002, 2.91, 20.008], [-4.701, 4.031, 20.049], [-3.13, 11.25, 20.033], [0.36, 4.603, 20.052], [-2.297, 5.674, 20.074], [-5.188, 6.849, 20.066], [-6.132, 8.059, 21.571], [2.096, 4.734, 21.422], [-0.656, 5.878, 21.516], [-3.438, 6.974, 21.419], [0.106, 0.33, 21.391], [1.693, 7.536, 21.406], [-1.046, 8.628, 21.448], [-3.8, 9.779, 21.513], [-0.257, 3.076, 21.462], [-3.033, 4.198, 21.524], [-5.764, 5.314, 21.431], [-5.474, 9.58, 22.856], [2.699, 6.244, 22.83], [0.079, 7.341, 22.939], [-2.757, 8.471, 22.863], [0.793, 1.788, 22.845], [-1.928, 2.9, 22.867], [-4.766, 4.046, 22.877], [-3.039, 11.252, 22.882], [0.39, 4.587, 22.86], [-2.319, 5.687, 22.892], [-5.119, 6.753, 22.948]]}}, {"contact_face": "(0001)", "contact_strains_percent": [4.4, -2.1], "area_angstrom2": 79.1, "formula": "As32In38N55W44", "electron_barrier_eV": -0.45, "hole_barrier_eV": 0.7, "interface_energy_J_per_m2": -0.84, "k_mesh": [4, 4, 1], "largest_force_eV_per_angstrom": 0.118, "relaxation_settled": true, "thickest_mixed_layer_angstrom": 0.0, "contact_atoms": 99, "contact_atoms_over_3.6_angstrom_from_the_semiconductors": 61, "structure_from_the_learned_potential": {"lattice_angstrom": [[4.319, 6.108, 0.0], [-8.638, 6.108, 0.0], [2.497, -4.726, 38.178]], "species": ["N", "N", "N", "N", "N", "N", "N", "N", "N", "N", "N", "W", "W", "W", "W", "W", "W", "W", "W", "W", "W", "W", "N", "N", "N", "N", "N", "N", "N", "N", "N", "N", "N", "In", "In", "In", "In", "As", "In", "As", "As", "In", "As", "In", "As", "In", "In", "As", "As", "In", "In", "As", "In", "As", "In", "As", "In", "As", "In", "As", "In", "As", "In", "As", "In", "As", "In", "As", "In", "As", "In", "As", "In", "As", "In", "As", "In", "As", "In", "As", "In", "As", "In", "As", "In", "As", "In", "As", "As", "In", "In", "As", "In", "As", "In", "As", "As", "In", "As", "In", "In", "In", "In", "N", "N", "N", "N", "N", "N", "N", "N", "N", "N", "N", "W", "W", "W", "W", "W", "W", "W", "W", "W", "W", "W", "N", "N", "N", "N", "N", "N", "N", "N", "N", "N", "N", "W", "W", "W", "W", "W", "W", "W", "W", "W", "W", "W", "N", "N", "N", "N", "N", "N", "N", "N", "N", "N", "N", "W", "W", "W", "W", "W", "W", "W", "W", "W", "W", "W"], "cartesian_positions_angstrom": [[1.616, 3.115, -16.296], [0.435, 8.106, -16.28], [-4.268, 9.773, -16.282], [-1.136, 2.559, -16.27], [-5.07, 6.98, -16.275], [-7.819, 6.438, -16.269], [-3.09, 4.772, -16.243], [2.395, 5.88, -16.251], [-2.32, 7.574, -16.251], [-5.852, 4.223, -16.248], [-0.351, 5.322, -16.232], [-5.455, 8.651, -14.885], [-3.5, 6.449, -14.835], [-0.746, 7.009, -14.825], [0.435, 2.006, -14.823], [2.0, 7.56, -14.811], [-4.28, 3.651, -14.791], [-4.68, 11.437, -14.792], [-6.264, 5.887, -14.781], [1.225, 4.782, -14.762], [-2.711, 9.255, -14.756], [-1.521, 4.216, -14.723], [1.643, 3.12, -13.632], [-3.119, 4.819, -13.593], [-1.112, 2.542, -13.601], [0.439, 8.082, -13.599], [-0.32, 5.398, -13.573], [-4.312, 9.77, -13.596], [-7.852, 6.486, -13.577], [-5.814, 4.286, -13.565], [-5.056, 6.984, -13.575], [2.413, 5.94, -13.558], [-2.328, 7.6, -13.551], [-5.52, 8.701, -11.954], [-4.4, 5.388, -11.916], [-0.75, 0.844, -11.83], [0.16, 6.506, -11.673], [-2.412, 7.354, -11.647], [-2.053, 2.728, -9.85], [-4.315, 11.055, -9.842], [-0.013, 4.556, -9.78], [-2.37, 9.257, -9.756], [-4.303, 4.263, -9.6], [2.254, 3.313, -9.401], [-2.192, 7.658, -7.621], [-4.268, 6.064, -7.569], [-0.052, 6.076, -7.578], [2.136, 7.594, -7.536], [-6.414, 7.615, -7.535], [0.018, 0.046, -7.509], [-2.16, 9.162, -5.399], [-4.319, 4.581, -5.399], [-6.478, 9.162, -5.399], [-4.319, 10.689, -5.399], [-2.16, 3.054, -5.399], [0.0, 4.581, -5.399], [-4.319, 6.108, -3.239], [-2.16, 7.635, -3.239], [-8.638, 6.108, -3.239], [-6.478, 7.635, -3.239], [0.0, 6.108, -3.239], [-2.16, 1.527, -3.239], [-2.16, 9.162, -1.08], [-4.319, 4.581, -1.08], [-6.478, 9.162, -1.08], [-4.319, 10.689, -1.08], [-2.16, 3.054, -1.08], [0.0, 4.581, -1.08], [-4.319, 6.108, 1.08], [-2.16, 7.635, 1.08], [-8.638, 6.108, 1.08], [-6.478, 7.635, 1.08], [0.0, 6.108, 1.08], [-2.16, 1.527, 1.08], [-2.16, 9.162, 3.239], [-4.319, 4.581, 3.239], [-6.478, 9.162, 3.239], [-4.319, 10.689, 3.239], [-2.16, 3.054, 3.239], [0.0, 4.581, 3.239], [-4.319, 6.108, 5.399], [-2.16, 7.635, 5.399], [-8.638, 6.108, 5.399], [-6.478, 7.635, 5.399], [0.0, 6.108, 5.399], [-2.16, 1.527, 5.399], [2.161, 3.1, 7.512], [-4.268, 10.669, 7.534], [-0.038, 4.546, 7.539], [-2.224, 3.026, 7.575], [-2.122, 9.119, 7.568], [-4.364, 4.606, 7.621], [0.075, 0.268, 9.394], [-2.17, 7.315, 9.597], [-4.559, 6.207, 9.755], [-2.195, 1.504, 9.775], [-6.498, 8.009, 9.848], [0.082, 5.781, 9.858], [-4.607, 4.299, 11.642], [-2.036, 3.45, 11.669], [1.376, 3.913, 11.837], [-2.285, 8.438, 11.916], [-7.726, 5.648, 11.953], [0.212, 2.892, 13.558], [-4.528, 4.553, 13.549], [-2.937, 10.044, 13.573], [-3.696, 7.345, 13.564], [-5.735, 9.548, 13.578], [-1.762, 5.035, 13.6], [-6.514, 6.722, 13.6], [-2.523, 2.35, 13.575], [1.006, 5.603, 13.606], [-1.0, 7.879, 13.595], [3.76, 6.179, 13.636], [0.596, 7.278, 14.732], [-4.914, 6.209, 14.76], [-0.976, 1.735, 14.765], [-4.145, 8.948, 14.78], [-6.882, 8.389, 14.795], [-2.163, 6.713, 14.796], [-0.202, 4.514, 14.816], [2.551, 5.069, 14.829], [-2.947, 3.964, 14.825], [-1.384, 9.51, 14.833], [-7.658, 5.606, 14.89], [-2.555, 2.273, 16.234], [-3.736, 7.282, 16.247], [-4.524, 4.527, 16.245], [0.192, 2.833, 16.248], [-0.974, 7.831, 16.244], [-5.704, 9.498, 16.266], [-2.956, 10.04, 16.27], [0.979, 5.619, 16.277], [-6.472, 6.723, 16.285], [-1.768, 5.059, 16.278], [3.733, 6.172, 16.301], [-0.203, 4.47, 17.675], [0.578, 7.26, 17.649], [-6.885, 8.362, 17.662], [2.537, 5.029, 17.683], [-1.0, 1.706, 17.654], [-4.916, 6.147, 17.666], [-4.144, 8.906, 17.661], [-7.667, 5.588, 17.709], [-2.965, 3.912, 17.648], [-2.176, 6.709, 17.658], [-1.381, 9.467, 17.657], [-1.777, 5.043, 19.077], [-0.992, 7.821, 19.076], [0.188, 2.819, 19.084], [0.973, 5.597, 19.097], [-2.561, 2.268, 19.075], [-6.49, 6.712, 19.115], [-5.704, 9.484, 19.093], [3.72, 6.154, 19.111], [-4.525, 4.485, 19.075], [-3.738, 7.262, 19.09], [-2.954, 10.037, 19.088], [-0.211, 4.469, 20.521], [0.562, 7.238, 20.505], [-6.898, 8.351, 20.516], [2.53, 5.031, 20.53], [-0.994, 1.69, 20.507], [-4.932, 6.14, 20.52], [-4.135, 8.905, 20.507], [-7.674, 5.581, 20.551], [-2.96, 3.91, 20.485], [-2.18, 6.689, 20.513], [-1.396, 9.462, 20.503]]}, "structure_relaxed_in_r2scan": {"lattice_angstrom": [[4.319, 6.108, 0.0], [-8.638, 6.108, 0.0], [2.515, -4.747, 38.14]], "species": ["N", "N", "N", "N", "N", "N", "N", "N", "N", "N", "N", "W", "W", "W", "W", "W", "W", "W", "W", "W", "W", "W", "N", "N", "N", "N", "N", "N", "N", "N", "N", "N", "N", "In", "In", "In", "In", "As", "In", "As", "As", "In", "As", "In", "As", "In", "In", "As", "As", "In", "In", "As", "In", "As", "In", "As", "In", "As", "In", "As", "In", "As", "In", "As", "In", "As", "In", "As", "In", "As", "In", "As", "In", "As", "In", "As", "In", "As", "In", "As", "In", "As", "In", "As", "In", "As", "In", "As", "As", "In", "In", "As", "In", "As", "In", "As", "As", "In", "As", "In", "In", "In", "In", "N", "N", "N", "N", "N", "N", "N", "N", "N", "N", "N", "W", "W", "W", "W", "W", "W", "W", "W", "W", "W", "W", "N", "N", "N", "N", "N", "N", "N", "N", "N", "N", "N", "W", "W", "W", "W", "W", "W", "W", "W", "W", "W", "W", "N", "N", "N", "N", "N", "N", "N", "N", "N", "N", "N", "W", "W", "W", "W", "W", "W", "W", "W", "W", "W", "W"], "cartesian_positions_angstrom": [[1.621, 3.132, -16.266], [0.44, 8.115, -16.266], [-4.246, 9.784, -16.243], [-1.135, 2.573, -16.248], [-5.068, 6.984, -16.236], [-7.812, 6.446, -16.217], [-3.064, 4.767, -16.183], [2.398, 5.886, -16.193], [-2.317, 7.596, -16.194], [-5.84, 4.232, -16.177], [-0.35, 5.325, -16.172], [-5.443, 8.661, -14.889], [-3.493, 6.458, -14.827], [-0.738, 7.011, -14.823], [0.439, 2.012, -14.829], [2.004, 7.566, -14.817], [-4.268, 3.65, -14.789], [-4.67, 11.44, -14.782], [-6.258, 5.894, -14.777], [1.227, 4.782, -14.752], [-2.701, 9.262, -14.724], [-1.509, 4.218, -14.703], [1.647, 3.113, -13.639], [-3.108, 4.811, -13.589], [-1.102, 2.54, -13.597], [0.446, 8.094, -13.611], [-0.321, 5.398, -13.562], [-4.306, 9.769, -13.583], [-7.845, 6.496, -13.575], [-5.797, 4.29, -13.544], [-5.053, 6.997, -13.579], [2.414, 5.939, -13.546], [-2.321, 7.591, -13.539], [-5.561, 8.64, -11.966], [-4.343, 5.364, -11.894], [-0.726, 0.863, -11.844], [0.194, 6.516, -11.662], [-2.397, 7.339, -11.638], [-2.052, 2.66, -9.891], [-4.35, 11.066, -9.844], [-0.075, 4.552, -9.77], [-2.396, 9.292, -9.785], [-4.302, 4.247, -9.585], [2.213, 3.312, -9.443], [-2.196, 7.674, -7.634], [-4.276, 6.069, -7.583], [-0.058, 6.072, -7.596], [2.119, 7.594, -7.506], [-6.423, 7.628, -7.527], [0.007, 0.053, -7.519], [-2.16, 9.162, -5.399], [-4.319, 4.581, -5.399], [-6.478, 9.162, -5.399], [-4.319, 10.689, -5.399], [-2.16, 3.054, -5.399], [0.0, 4.581, -5.399], [-4.319, 6.108, -3.239], [-2.16, 7.635, -3.239], [-8.638, 6.108, -3.239], [-6.478, 7.635, -3.239], [0.0, 6.108, -3.239], [-2.16, 1.527, -3.239], [-2.16, 9.162, -1.08], [-4.319, 4.581, -1.08], [-6.478, 9.162, -1.08], [-4.319, 10.689, -1.08], [-2.16, 3.054, -1.08], [0.0, 4.581, -1.08], [-4.319, 6.108, 1.08], [-2.16, 7.635, 1.08], [-8.638, 6.108, 1.08], [-6.478, 7.635, 1.08], [0.0, 6.108, 1.08], [-2.16, 1.527, 1.08], [-2.16, 9.162, 3.239], [-4.319, 4.581, 3.239], [-6.478, 9.162, 3.239], [-4.319, 10.689, 3.239], [-2.16, 3.054, 3.239], [0.0, 4.581, 3.239], [-4.319, 6.108, 5.399], [-2.16, 7.635, 5.399], [-8.638, 6.108, 5.399], [-6.478, 7.635, 5.399], [0.0, 6.108, 5.399], [-2.16, 1.527, 5.399], [2.163, 3.106, 7.52], [-4.269, 10.685, 7.53], [-0.043, 4.543, 7.506], [-2.222, 3.024, 7.592], [-2.125, 9.118, 7.586], [-4.365, 4.617, 7.633], [0.056, 0.263, 9.445], [-2.156, 7.29, 9.588], [-4.573, 6.231, 9.787], [-2.232, 1.508, 9.769], [-6.514, 8.019, 9.849], [0.112, 5.727, 9.886], [-4.593, 4.28, 11.642], [-2.006, 3.454, 11.677], [1.388, 3.914, 11.853], [-2.214, 8.408, 11.897], [-7.762, 5.58, 11.975], [0.215, 2.874, 13.552], [-4.522, 4.526, 13.545], [-2.937, 10.036, 13.575], [-3.681, 7.326, 13.55], [-5.73, 9.542, 13.58], [-1.757, 5.028, 13.615], [-6.509, 6.701, 13.591], [-2.522, 2.331, 13.571], [1.01, 5.581, 13.611], [-0.99, 7.852, 13.599], [3.757, 6.158, 13.642], [0.607, 7.261, 14.721], [-4.905, 6.195, 14.734], [-0.974, 1.72, 14.753], [-4.143, 8.933, 14.772], [-6.87, 8.373, 14.788], [-2.151, 6.698, 14.799], [-0.202, 4.494, 14.828], [2.553, 5.059, 14.838], [-2.942, 3.947, 14.825], [-1.379, 9.498, 14.83], [-7.651, 5.594, 14.896], [-2.553, 2.257, 16.202], [-3.725, 7.267, 16.194], [-4.513, 4.53, 16.196], [0.204, 2.812, 16.2], [-0.953, 7.812, 16.209], [-5.69, 9.486, 16.227], [-2.956, 10.024, 16.22], [0.979, 5.621, 16.248], [-6.46, 6.719, 16.246], [-1.762, 5.048, 16.261], [3.735, 6.173, 16.272], [-0.194, 4.482, 17.682], [0.592, 7.272, 17.643], [-6.882, 8.372, 17.652], [2.529, 5.061, 17.67], [-1.001, 1.725, 17.633], [-4.913, 6.176, 17.635], [-4.113, 8.898, 17.641], [-7.651, 5.603, 17.725], [-2.941, 3.909, 17.658], [-2.182, 6.736, 17.67], [-1.389, 9.474, 17.644], [-1.761, 5.079, 19.067], [-0.973, 7.842, 19.072], [0.191, 2.838, 19.043], [0.98, 5.608, 19.103], [-2.547, 2.276, 19.092], [-6.474, 6.736, 19.114], [-5.677, 9.496, 19.053], [3.729, 6.184, 19.104], [-4.52, 4.501, 19.033], [-3.728, 7.273, 19.079], [-2.944, 10.054, 19.038], [-0.17, 4.451, 20.522], [0.582, 7.22, 20.483], [-6.906, 8.394, 20.472], [2.537, 5.074, 20.494], [-0.969, 1.718, 20.481], [-4.9, 6.138, 20.487], [-4.102, 8.887, 20.476], [-7.66, 5.592, 20.534], [-2.956, 3.937, 20.446], [-2.179, 6.744, 20.502], [-1.392, 9.506, 20.47]]}}, {"contact_face": "(0001)", "contact_strains_percent": [4.4, -2.1], "area_angstrom2": 79.1, "formula": "As33In37N55W44", "electron_barrier_eV": -0.54, "hole_barrier_eV": 0.79, "interface_energy_J_per_m2": -0.79, "rough_electron_barriers_at_the_semiconductors_upper_and_lower_faces_from_the_field_in_its_middle_eV": [-0.32, -0.76], "depth_of_the_deepest_atom_whose_bonding_differs_from_the_bulks_angstrom": 4.1, "k_mesh": [4, 4, 1], "largest_force_eV_per_angstrom": 0.117, "relaxation_settled": true, "thickest_mixed_layer_angstrom": 0.0, "contact_atoms": 99, "contact_atoms_over_3.6_angstrom_from_the_semiconductors": 61, "structure_from_the_learned_potential": {"lattice_angstrom": [[4.319, 6.108, 0.0], [-8.638, 6.108, 0.0], [-2.437, 1.689, 38.078]], "species": ["N", "N", "N", "N", "N", "N", "N", "N", "N", "N", "N", "W", "W", "W", "W", "W", "W", "W", "W", "W", "W", "W", "N", "N", "N", "N", "N", "N", "N", "N", "N", "N", "N", "In", "In", "In", "In", "As", "As", "In", "In", "As", "As", "In", "In", "As", "As", "In", "As", "In", "In", "As", "In", "As", "In", "As", "In", "As", "In", "As", "In", "As", "In", "As", "In", "As", "In", "As", "In", "As", "In", "As", "In", "As", "In", "As", "In", "As", "In", "As", "In", "As", "In", "As", "In", "As", "As", "In", "In", "As", "In", "As", "In", "In", "As", "As", "As", "In", "As", "As", "In", "In", "In", "N", "N", "N", "N", "N", "N", "N", "N", "N", "N", "N", "W", "W", "W", "W", "W", "W", "W", "W", "W", "W", "W", "N", "N", "N", "N", "N", "N", "N", "N", "N", "N", "N", "W", "W", "W", "W", "W", "W", "W", "W", "W", "W", "W", "N", "N", "N", "N", "N", "N", "N", "N", "N", "N", "N", "W", "W", "W", "W", "W", "W", "W", "W", "W", "W", "W"], "cartesian_positions_angstrom": [[2.03, 3.423, -16.31], [-5.417, 4.536, -16.301], [-2.665, 5.099, -16.301], [2.835, 6.205, -16.303], [-0.708, 2.886, -16.292], [-4.632, 7.328, -16.289], [-7.386, 6.752, -16.3], [0.074, 5.656, -16.282], [0.86, 8.436, -16.278], [-3.842, 10.087, -16.283], [-1.89, 7.88, -16.231], [-4.246, 5.652, -14.884], [-6.209, 7.86, -14.88], [-5.419, 10.64, -14.874], [1.266, 6.76, -14.847], [-6.972, 5.086, -14.834], [-0.316, 1.228, -14.838], [-1.483, 6.197, -14.82], [-0.695, 9.001, -14.78], [-2.265, 3.406, -14.787], [0.468, 3.983, -14.795], [-3.476, 8.443, -14.783], [-2.69, 5.065, -13.639], [-0.703, 2.832, -13.64], [2.061, 3.388, -13.643], [-5.393, 4.55, -13.628], [0.85, 8.368, -13.615], [0.098, 5.664, -13.609], [2.847, 6.168, -13.62], [-3.871, 10.111, -13.607], [-4.668, 7.287, -13.595], [-1.915, 7.867, -13.552], [-7.411, 6.731, -13.581], [-4.383, 11.654, -12.034], [-6.254, 8.024, -11.965], [-3.775, 5.643, -11.848], [0.746, 6.841, -11.672], [-1.901, 7.538, -11.681], [-0.083, 4.591, -9.952], [-2.128, 2.734, -9.935], [-2.214, 9.275, -9.736], [-4.253, 4.45, -9.631], [-4.363, 10.776, -9.588], [2.038, 3.183, -9.466], [-0.034, 5.987, -7.646], [-2.118, 7.671, -7.615], [2.092, 7.622, -7.57], [-4.224, 6.114, -7.542], [-6.42, 7.598, -7.515], [-0.029, 0.139, -7.422], [-2.16, 9.162, -5.399], [-4.319, 4.581, -5.399], [-6.478, 9.162, -5.399], [-4.319, 10.689, -5.399], [-2.16, 3.054, -5.399], [0.0, 4.581, -5.399], [-4.319, 6.108, -3.239], [-2.16, 7.635, -3.239], [-8.638, 6.108, -3.239], [-6.478, 7.635, -3.239], [0.0, 6.108, -3.239], [-2.16, 1.527, -3.239], [-2.16, 9.162, -1.08], [-4.319, 4.581, -1.08], [-6.478, 9.162, -1.08], [-4.319, 10.689, -1.08], [-2.16, 3.054, -1.08], [0.0, 4.581, -1.08], [-4.319, 6.108, 1.08], [-2.16, 7.635, 1.08], [-8.638, 6.108, 1.08], [-6.478, 7.635, 1.08], [0.0, 6.108, 1.08], [-2.16, 1.527, 1.08], [-2.16, 9.162, 3.239], [-4.319, 4.581, 3.239], [-6.478, 9.162, 3.239], [-4.319, 10.689, 3.239], [-2.16, 3.054, 3.239], [0.0, 4.581, 3.239], [-4.319, 6.108, 5.399], [-2.16, 7.635, 5.399], [-8.638, 6.108, 5.399], [-6.478, 7.635, 5.399], [0.0, 6.108, 5.399], [-2.16, 1.527, 5.399], [-4.321, 10.47, 7.343], [-1.935, 9.345, 7.428], [-2.305, 3.126, 7.525], [-0.038, 4.556, 7.555], [2.088, 2.976, 7.601], [-4.263, 4.868, 7.764], [4.145, 6.016, 9.262], [-0.018, 6.448, 9.371], [-2.245, 7.958, 9.73], [-2.07, 1.651, 9.755], [-6.645, 7.553, 9.849], [-4.384, 6.893, 11.232], [-0.667, 4.881, 11.546], [-3.125, 4.538, 11.557], [0.252, 2.417, 11.602], [-0.877, 8.76, 11.76], [-4.756, 10.987, 11.832], [-5.083, 6.774, 13.421], [-0.437, 5.096, 13.425], [-7.884, 6.193, 13.441], [-4.334, 9.543, 13.457], [-3.138, 4.559, 13.449], [2.38, 5.63, 13.453], [0.363, 7.9, 13.455], [-1.552, 10.073, 13.469], [-1.124, 2.307, 13.476], [1.528, 2.87, 13.478], [-2.337, 7.344, 13.495], [0.8, 6.237, 14.607], [-6.674, 7.325, 14.636], [-2.73, 2.875, 14.659], [-3.92, 7.902, 14.666], [-4.721, 5.128, 14.663], [-3.131, 10.663, 14.671], [-0.78, 0.662, 14.688], [-1.967, 5.71, 14.689], [2.737, 3.99, 14.699], [0.002, 3.445, 14.723], [-1.175, 8.449, 14.754], [-0.385, 5.146, 16.102], [-3.144, 4.565, 16.114], [-5.104, 6.79, 16.114], [-4.317, 9.567, 16.134], [-7.846, 6.225, 16.126], [2.348, 5.668, 16.13], [0.412, 7.891, 16.138], [-1.569, 10.128, 16.148], [1.57, 2.881, 16.148], [-1.183, 2.342, 16.149], [-2.37, 7.339, 16.167], [-1.955, 5.696, 17.534], [-2.745, 2.937, 17.536], [0.796, 6.258, 17.515], [-3.929, 7.93, 17.544], [-4.698, 5.153, 17.537], [-1.164, 8.483, 17.557], [2.759, 4.037, 17.551], [-6.66, 7.359, 17.524], [-3.135, 10.703, 17.549], [0.007, 3.496, 17.536], [-0.776, 0.697, 17.536], [-0.394, 5.131, 18.946], [-1.177, 2.352, 18.954], [2.357, 5.68, 18.959], [-2.358, 7.354, 18.975], [-3.142, 4.579, 18.963], [0.393, 7.907, 18.962], [-4.319, 9.572, 18.978], [-5.102, 6.797, 18.962], [-1.571, 10.13, 18.975], [1.571, 2.909, 18.964], [-7.85, 6.237, 18.956], [-1.962, 5.709, 20.388], [-2.741, 2.937, 20.377], [0.794, 6.253, 20.363], [-3.923, 7.94, 20.394], [-4.706, 5.149, 20.396], [-1.175, 8.49, 20.397], [2.764, 4.035, 20.404], [-6.666, 7.374, 20.366], [-3.139, 10.69, 20.408], [0.003, 3.484, 20.373], [-0.779, 0.701, 20.378]]}, "structure_relaxed_in_r2scan": {"lattice_angstrom": [[4.319, 6.108, 0.0], [-8.638, 6.108, 0.0], [-2.444, 1.635, 38.038]], "species": ["N", "N", "N", "N", "N", "N", "N", "N", "N", "N", "N", "W", "W", "W", "W", "W", "W", "W", "W", "W", "W", "W", "N", "N", "N", "N", "N", "N", "N", "N", "N", "N", "N", "In", "In", "In", "In", "As", "As", "In", "In", "As", "As", "In", "In", "As", "As", "In", "As", "In", "In", "As", "In", "As", "In", "As", "In", "As", "In", "As", "In", "As", "In", "As", "In", "As", "In", "As", "In", "As", "In", "As", "In", "As", "In", "As", "In", "As", "In", "As", "In", "As", "In", "As", "In", "As", "As", "In", "In", "As", "In", "As", "In", "In", "As", "As", "As", "In", "As", "As", "In", "In", "In", "N", "N", "N", "N", "N", "N", "N", "N", "N", "N", "N", "W", "W", "W", "W", "W", "W", "W", "W", "W", "W", "W", "N", "N", "N", "N", "N", "N", "N", "N", "N", "N", "N", "W", "W", "W", "W", "W", "W", "W", "W", "W", "W", "W", "N", "N", "N", "N", "N", "N", "N", "N", "N", "N", "N", "W", "W", "W", "W", "W", "W", "W", "W", "W", "W", "W"], "cartesian_positions_angstrom": [[2.026, 3.452, -16.249], [-5.415, 4.558, -16.24], [-2.644, 5.11, -16.26], [2.845, 6.238, -16.25], [-0.716, 2.926, -16.226], [-4.618, 7.363, -16.227], [-7.373, 6.772, -16.297], [0.098, 5.674, -16.234], [0.887, 8.455, -16.24], [-3.823, 10.108, -16.268], [-1.883, 7.917, -16.139], [-4.234, 5.684, -14.887], [-6.194, 7.892, -14.884], [-5.406, 10.666, -14.873], [1.285, 6.789, -14.833], [-6.956, 5.117, -14.829], [-0.307, 1.26, -14.842], [-1.47, 6.228, -14.805], [-0.687, 9.029, -14.762], [-2.254, 3.433, -14.765], [0.478, 4.006, -14.781], [-3.46, 8.473, -14.758], [-2.68, 5.098, -13.637], [-0.691, 2.861, -13.627], [2.07, 3.425, -13.636], [-5.383, 4.596, -13.603], [0.864, 8.404, -13.59], [0.109, 5.695, -13.596], [2.865, 6.197, -13.615], [-3.855, 10.153, -13.602], [-4.649, 7.322, -13.583], [-1.902, 7.894, -13.522], [-7.396, 6.763, -13.59], [-4.383, 11.668, -12.035], [-6.258, 8.065, -11.986], [-3.878, 5.612, -11.901], [0.69, 6.895, -11.708], [-1.951, 7.504, -11.667], [-0.091, 4.6, -9.992], [-2.14, 2.697, -9.954], [-2.229, 9.272, -9.734], [-4.256, 4.44, -9.634], [-4.392, 10.76, -9.589], [2.022, 3.162, -9.474], [-0.027, 5.968, -7.674], [-2.112, 7.662, -7.611], [2.08, 7.625, -7.54], [-4.225, 6.102, -7.56], [-6.43, 7.589, -7.499], [-0.044, 0.123, -7.441], [-2.16, 9.162, -5.399], [-4.319, 4.581, -5.399], [-6.478, 9.162, -5.399], [-4.319, 10.689, -5.399], [-2.16, 3.054, -5.399], [0.0, 4.581, -5.399], [-4.319, 6.108, -3.239], [-2.16, 7.635, -3.239], [-8.638, 6.108, -3.239], [-6.478, 7.635, -3.239], [0.0, 6.108, -3.239], [-2.16, 1.527, -3.239], [-2.16, 9.162, -1.08], [-4.319, 4.581, -1.08], [-6.478, 9.162, -1.08], [-4.319, 10.689, -1.08], [-2.16, 3.054, -1.08], [0.0, 4.581, -1.08], [-4.319, 6.108, 1.08], [-2.16, 7.635, 1.08], [-8.638, 6.108, 1.08], [-6.478, 7.635, 1.08], [0.0, 6.108, 1.08], [-2.16, 1.527, 1.08], [-2.16, 9.162, 3.239], [-4.319, 4.581, 3.239], [-6.478, 9.162, 3.239], [-4.319, 10.689, 3.239], [-2.16, 3.054, 3.239], [0.0, 4.581, 3.239], [-4.319, 6.108, 5.399], [-2.16, 7.635, 5.399], [-8.638, 6.108, 5.399], [-6.478, 7.635, 5.399], [0.0, 6.108, 5.399], [-2.16, 1.527, 5.399], [-4.315, 10.456, 7.32], [-1.922, 9.343, 7.448], [-2.294, 3.147, 7.524], [-0.026, 4.583, 7.567], [2.088, 2.971, 7.623], [-4.256, 4.892, 7.766], [4.155, 5.988, 9.262], [-0.008, 6.473, 9.412], [-2.256, 7.946, 9.727], [-2.046, 1.66, 9.729], [-6.668, 7.556, 9.867], [-4.419, 6.856, 11.224], [-0.678, 4.882, 11.533], [-3.16, 4.518, 11.541], [0.23, 2.419, 11.622], [-0.93, 8.745, 11.786], [-4.784, 11.019, 11.832], [-5.09, 6.797, 13.385], [-0.454, 5.12, 13.386], [-7.9, 6.217, 13.413], [-4.355, 9.576, 13.441], [-3.144, 4.574, 13.427], [2.367, 5.646, 13.429], [0.341, 7.93, 13.442], [-1.571, 10.094, 13.444], [-1.146, 2.323, 13.451], [1.519, 2.894, 13.46], [-2.353, 7.365, 13.472], [0.787, 6.259, 14.564], [-6.679, 7.341, 14.6], [-2.739, 2.89, 14.633], [-3.935, 7.926, 14.629], [-4.735, 5.148, 14.637], [-3.138, 10.686, 14.639], [-0.801, 0.686, 14.669], [-1.979, 5.728, 14.658], [2.714, 4.014, 14.687], [-0.014, 3.456, 14.698], [-1.2, 8.475, 14.755], [-0.394, 5.155, 15.995], [-3.146, 4.565, 16.053], [-5.119, 6.798, 16.011], [-4.328, 9.57, 16.071], [-7.856, 6.224, 16.058], [2.311, 5.703, 16.021], [0.403, 7.886, 16.093], [-1.588, 10.166, 16.05], [1.556, 2.888, 16.123], [-1.19, 2.335, 16.069], [-2.393, 7.355, 16.118], [-1.906, 5.55, 17.525], [-2.762, 2.909, 17.503], [0.739, 6.241, 17.48], [-3.957, 7.98, 17.509], [-4.691, 5.139, 17.526], [-1.145, 8.372, 17.58], [2.802, 3.896, 17.574], [-6.661, 7.27, 17.488], [-3.17, 10.686, 17.503], [-0.01, 3.552, 17.494], [-0.757, 0.635, 17.522], [-0.393, 5.084, 19.005], [-1.165, 2.316, 18.854], [2.344, 5.624, 18.888], [-2.354, 7.291, 19.004], [-3.148, 4.524, 18.988], [0.403, 7.835, 19.008], [-4.298, 9.52, 19.058], [-5.094, 6.767, 18.889], [-1.574, 10.077, 18.88], [1.585, 2.838, 19.029], [-7.85, 6.18, 18.973], [-1.942, 5.65, 20.372], [-2.717, 2.861, 20.333], [0.806, 6.178, 20.335], [-3.916, 7.866, 20.375], [-4.724, 5.1, 20.37], [-1.166, 8.448, 20.38], [2.782, 3.981, 20.4], [-6.63, 7.298, 20.336], [-3.109, 10.625, 20.386], [-0.0, 3.423, 20.328], [-0.782, 0.653, 20.346]]}}], "notes_on_the_results": {"notes": ["at electron barriers under 0.11 eV the Fermi level is inside r²SCAN's own conduction band, whose electrons may hold the barrier up", "a negative interface energy may mean that the two crystals gain by reacting, or may come from where a free chemical potential was put in its range. The barrier is that of the arrangements found, and another search could give a different one", "the search could add or remove atoms at the chemical potentials given, as if from a reservoir, and the interface energy includes what that gained; had the two crystals been their only source, with pure elements left over, the same cells would give −0.46 J/m², or less if those elements reacted in turn"]}, "run_times": ["structure search with the learned potential PET-MAD, 6 runs (118 to 196 atoms): 482 to 1,175 s each on 16 vCPUs (AMD EPYC, Intel Xeon).", "r²SCAN relaxation in our DFT code, 3 runs (169 to 177 atoms): 546 to 947 s each on 16 vCPUs (AMD EPYC).", "r²SCAN single point in our DFT code (177 atoms): 381 s on 60 vCPUs (AMD EPYC).", "r²SCAN single point in our DFT code, 2 runs (169 atoms): 137 to 417 s each on 60 vCPUs (AMD EPYC, Intel Xeon)."]}